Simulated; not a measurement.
{"formula": "TiCo3B2", "space_group": "P6/mmm", "property": "Bader charges", "method": {"name": "r²SCAN, with Bader's analysis of the density", "program": "our DFT code", "known_error": "In our tests on over 100 crystals, our DFT code's and VASP's mean charges of an element differed by 0.01 e in the median, and by about 0.3 e at most, in perchlorates, where our DFT code's match a calculation with all the electrons."}, "notes": ["A Bader charge is not an oxidation state: in a salt it's usually smaller, and in an alloy it also counts how the atoms share the space.", "Our own script averages the atoms' charges, and gives any maximum of the density on a bond between two like atoms of a non-metal or metalloid to those atoms.", "Electrons between the atoms, as in an electride, count as an atom's unless the density has a maximum there.", "The remaining notes are on the crystal's structure and ground state.", "r²SCAN puts the magnetic metals Cr, Fe and Co too low in energy beside many of their compounds, so one that has been made can seem unstable, most of all where that element is among its competing phases.", "r²SCAN can give a metal moments that are too large, or that the real one lacks, and can choose the wrong order."], "caution": "The crystal's structure or ground state is in some doubt; see the notes after the results.", "structure": {"cell": {"a": 4.797, "c": 2.892}, "sites": [["Ti", "1a", 0, 0, 0], ["Co", "3g", 0.5, 0, 0.5], ["B", "2c", "1/3", "2/3", 0]], "relaxed_in": "r²SCAN", "starting_structure": "a calculated one from the Alexandria database"}, "values": {"mean_charges_e": {"Ti": 1.52, "Co": -0.26, "B": -0.37}, "mean_basin_volumes_Å3": {"Ti": 9.9, "Co": 10.8, "B": 7.6}}, "ground_state": {"method": "r²SCAN", "program": "our DFT code", "energy_above_hull_meV_per_atom": 189, "magnetic_order": "antiferromagnetic", "kind_of_order_is_decided_in_this_method": false}, "notes_on_the_results": {"notes": ["The remaining notes are on the crystal's structure and ground state.", "Another structure of this formula, one built by analogy in space group R-3m, lies 65 meV per atom below the crystal.", "The magnetic order is undecided, since the lowest states are too close to rank with confidence.", "In its magnetic order, a distortion shifts atoms by up to 0.01 Å, which is averaged out in the structure that is given."]}, "run_times": {"this_property": ["Our DFT code, r²SCAN single point with Bader charges (12 atoms, 918 k-points, spin-polarised): 53 s on 16 vCPUs (Intel Xeon)."]}}